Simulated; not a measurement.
{"formula": "Ba8NiAu3", "space_group": "C222", "property": "Mössbauer parameters", "of": {"nucleus": "197Au"}, "method": {"name": "r²SCAN", "program": "dft", "known_error": "Those of linear gold(I) were 11 to 38% too small, and those of square-planar gold(III) up to 1.9 mm/s off, most of all where the measured one is near zero."}, "notes": ["Spin–orbit coupling is left out, which can move the gradients at and beside Au. In our tests it moved some heavy elements' by next to nothing, and Bi's in Bi₂Se₃ by over half.", "The line was fitted to shifts from −1.47 to +2.45 mm/s, so one outside that range may be further off."], "caution": "Some of these results are doubtful; see the notes after them.", "values": {"sites": {"Au1": {"isomer_shift_mm_per_s": null, "quadrupole_splitting_mm_per_s": -0.17, "Vzz_1e21_V_per_m2": -1.62, "asymmetry": 0.3, "Vzz_axis": "along a"}, "Au2": {"isomer_shift_mm_per_s": null, "quadrupole_splitting_mm_per_s": -0.25, "Vzz_1e21_V_per_m2": -2.23, "asymmetry": 0.49, "Vzz_axis": "at 74° to its shortest bond (to Ba)"}}}, "structure": {"cell": {"a": 9.223, "b": 13.513, "c": 9.317}, "sites": [["Ba", "4g", 0, 0.2288, 0], ["Ba", "4h", 0, 0.242, 0.5], ["Ba", "8l", 0.2346, 0.0088, 0.2386], ["Ni", "2a", 0, 0, 0], ["Au", "2d", 0, 0, 0.5], ["Au", "4k", 0.25, 0.25, 0.2497]], "relaxed_in": "r²SCAN", "starting_structure": "a calculated one from the Alexandria database"}, "ground_state": {"method": "r²SCAN", "program": "dft", "energy_above_hull_meV_per_atom": 29, "magnetic_order": "none", "kind_of_order_is_decided_in_this_method": false}, "notes_on_the_results": {"notes": ["The parameters are for atoms at rest. Velocities are for the γ ray of 77.3 keV. The splitting has the sign of eQVzz, for the ground level's tabulated quadrupole moment Q of +547 mb (Stone, IAEA, INDC(NDS)-0833, 2021). A site's number counts its element's sites in the structure's order.", "At Au1 the isomer shift comes out as +8.72 mm/s.", "At Au1, a coarser mesh of k-points changes the quadrupole splitting by 0.02 mm/s.", "At Au2 the isomer shift comes out as +8.83 mm/s.", "At Au2, a coarser mesh of k-points changes the quadrupole splitting by 0.03 mm/s.", "By Löwdin's projections in the DFT code, Au1's d orbitals hold 9.69 electrons, and dxy + dx²−y² − (dxz + dyz)/2 − dz² is −0.01, with z along the axis of Vzz; Au2's d orbitals hold 9.70 electrons, and dxy + dx²−y² − (dxz + dyz)/2 − dz² is 0.00, with z along the axis of Vzz. These counts move charge from anions to cations, so they compare only between sites with like neighbours, and to about 0.03 electron. A positive imbalance makes Vzz more positive, but uneven p orbitals, which aren't counted, often outweigh it.", "The isomer shift is against a source in Pt, from the density at the nucleus by a straight line that is fitted to the measured shifts of 12 sites. It misses those by nearly a fifth of their range, so the shift isn't given as a value."]}, "run_times": {"this_property": ["r²SCAN single point with electric field gradients (12 atoms, 384 k-points): 6.0 min on 4 vCPUs (Intel Xeon).", "r²SCAN single point with electric field gradients on a coarser k-mesh as a check (12 atoms, 180 k-points): 3.1 min on 4 vCPUs (Intel Xeon).", "r²SCAN single point (12 atoms, 180 k-points): 38 s on 16 vCPUs (AMD EPYC).", "Together these used 46 vCPU-minutes."]}}